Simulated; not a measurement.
{"formula": "Cd2MnPaO6", "space_group": "P-1", "property": "relaxed structure and formation energy", "method": {"name": "r²SCAN+U (U = 1.7 eV on Mn)", "program": "dft", "known_error": "On oxides and halides with a U in our tests, it missed measured formation enthalpies by 0.03 eV per atom and volumes by 1% on average."}, "notes": ["A learned potential took the relaxation's first steps, and DFT finished it. No distortion of lower symmetry was looked for, except any that an order of spins or orbitals brings, so the crystal may be unstable against one.", "The values with spin–orbit coupling rest on a further run, with no atom moved and the spins started along c. All the others leave it out. With Pa to Cm we haven't tested the coupling's effect on the formation energy against measurement, and it can differ much between functionals and between programs.", "The hull is built from a list of measured and predicted phases of these elements, in the same method. Most of those were relaxed by a learned potential and then loosely by DFT, which in a few left the potential's cell as it was.", "The energies of the metals with a U, and of O₂, F₂ and Cl₂, each have a shift that is fitted to measured formation enthalpies.", "A label such as O1 counts that element's sites, in the structure's order.", "The formation energy is relative to hcp Cd, Mn's fitted energy, tetragonal Pa and O₂'s fitted energy.", "Our list of phases has no other structure of this formula, so none was compared.", "Few compounds of Pa have been made, so a missing competing phase is likelier than usual.", "Protactinium has no stable isotope, so this crystal is radioactive.", "Its gap is called direct or indirect in the zone of the magnetic cell, which is twice as large as the crystal's primitive cell and folds its bands.", "In our tests on oxides, the gap in r²SCAN with a U missed measured ones by 0.5 eV on average, and was about as often too wide as too narrow.", "r²SCAN+U can choose the wrong magnetic order, or give one to a crystal that really has none.", "With a U, an order of the d orbitals can distort a crystal far more than it really does."], "caution": "Some of these results are doubtful; see the notes after them.", "structure": {"cell": {"a": 5.443, "b": 5.559, "c": 5.812, "alpha": 117.42, "beta": 90.13, "gamma": 117.51}, "sites": [["Cd", "2i", 0.2648, 0.5501, 0.8314], ["Mn", "1a", 0, 0, 0], ["Pa", "1f", 0.5, 0, 0.5], ["O", "2i", 0.1256, 0.87, 0.2114], ["O", "2i", 0.2371, 0.8985, 0.769], ["O", "2i", 0.379, 0.5215, 0.2498]], "relaxed_in": "r²SCAN+U (U = 1.7 eV on Mn)", "before_relaxation": {"source": "a calculated one from the Alexandria database", "space_group": "R-3", "cell": {"a": 5.56, "c": 14.821}, "sites": [["Cd", "6c", 0, 0, 0.2747], ["Mn", "3a", 0, 0, 0], ["Pa", "3b", 0, 0, 0.5], ["O", "18f", 0.0084, 0.4017, 0.7434]]}}, "values": {"formation_energy_eV_per_atom": -2.374, "energy_above_hull_meV_per_atom": 83, "band_gap_eV": 1.7, "gap_is_direct": false, "least_direct_gap_eV": 1.85, "density_g_per_cm3": 7.57, "volume_Å3_per_atom": 13.32, "magnetic_order": "antiferromagnetic", "kind_of_order_is_decided_in_this_method": true, "net_moment_μB_per_formula_unit": 0.0, "formation_energy_with_spin_orbit_eV_per_atom": -2.384, "band_gap_with_spin_orbit_eV": 1.66, "dimensions_of_bonding": 3, "is_polar": false, "nearest_neighbours_Å": {"Mn–O": 1.94, "Pa–O": 2.11, "Cd–O": 2.16}, "neighbours": {"Cd": "6 O (3 at 2.16 to 2.22 and 3 at 2.50 to 2.81 Å) [4 more O at 3.35 to 3.40 Å]", "Mn": "6 O (4 at 1.94 and 2 at 2.31 Å) [MnO₆ octahedron, uneven bonds, angles 86 to 94°]", "Pa": "6 O (2 at 2.11, 2 at 2.21 and 2 at 2.24 Å) [PaO₆ octahedron, angles 85 to 95°]", "O1": "1 Mn at 1.94 Å, 2 Cd at 2.22 and 2.50 Å and 1 Pa at 2.24 Å", "O2": "1 Mn at 1.94 Å, 2 Cd at 2.20 and 2.81 Å and 1 Pa at 2.21 Å", "O3": "1 Pa at 2.11 Å, 2 Cd at 2.16 and 2.60 Å and 1 Mn at 2.31 Å"}, "shortest_distances_of_other_pairs_Å": {"Cd–Mn": 3.22, "Cd–Pa": 3.33, "Cd–Cd": 3.47, "Mn–Pa": 3.98}, "lowest_mixture_of_other_formulas": [{"formula": "CdPa2O6", "space_group": "Immm", "share_of_atoms": 0.45, "formation_energy_eV_per_atom": -3.429, "structure_is_by_analogy": true}, {"formula": "CdMn2O4", "space_group": "I4_1/amd", "share_of_atoms": 0.35, "formation_energy_eV_per_atom": -1.851, "structure_is_from": "the Materials Project"}, {"formula": "CdO", "space_group": "Fm-3m", "share_of_atoms": 0.2, "formation_energy_eV_per_atom": -1.331, "structure_is_from": "the Materials Project"}], "energy_above_that_mixture_meV_per_atom": 83}, "notes_on_the_results": {"notes": ["The crystal's relaxation began in space group R-3 with 10 atoms in the primitive cell, and didn't keep that symmetry.", "Through its 6 O, Cd shares a face with 1 Pa, edges with 3 Cd and 3 Mn, and corners with 3 Pa. Through its 6 O, Mn shares edges with 6 Cd, and corners with 6 Pa. Through its 6 O, Pa shares faces with 2 Cd, and corners with 6 Cd and 6 Mn.", "Occupations of the d shells' natural orbitals, out of 1 for each spin, with U = 1.7 eV on Mn: Mn, majority 1.00 × 2, 0.99, 0.98, 0.46 and minority 0.25, 0.13, 0.08, 0.06 × 2.", "The electrons with a U may settle in several states, and this is the lowest that a search found in this cell. The orbitals with a U have less symmetry than the starting structure, and the atoms were free to follow."]}, "run_times": {"relaxation_and_ground_state": ["The learned potential PET-OMat, first guess at the structure, which DFT may not use (10 atoms): 9 s on 4 vCPUs (Intel Xeon).", "r²SCAN+U single point, 21 runs (spin-polarised): from 16 s (20 atoms, 24 k-points, light settings) to 3.0 min (10 atoms, 4×4×4 k-mesh) on 4 vCPUs (Intel Xeon), summing to 14 min.", "r²SCAN+U single point, 3 runs (spin-polarised): from 42 s (10 atoms, 336 k-points) to 68 s (10 atoms, 294 k-points) on 16 vCPUs (Intel Xeon), summing to 2.7 min.", "r²SCAN+U search for the lowest filling of the orbitals, 3 runs (spin-polarised, light settings): from 12 s (20 atoms, 12 k-points) to 93 s (10 atoms, 25 k-points) on 4 vCPUs (Intel Xeon), summing to 2.1 min.", "r²SCAN+U relaxation, 2 runs (10 atoms, spin-polarised): 2.1 min (80 k-points, 16 steps) and 12 min (7×7×7 k-mesh, 23 steps) on 16 vCPUs (Intel Xeon).", "r²SCAN+U single point with band energies, 4 runs (20 atoms, spin-polarised): from 21 s (24 k-points, bands at 14 k-points) to 98 s (168 k-points, bands at 155 k-points) on 16 vCPUs (Intel Xeon), summing to 4.2 min.", "r²SCAN+U+SOC single point with band energies (20 atoms, 24 k-points, bands at 14 k-points): 2.5 min on 16 vCPUs (Intel Xeon).", "Together these used 7.5 vCPU-hours."]}}